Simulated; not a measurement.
{"formula": "SrPdSb2", "space_group": "Cmcm", "property": "orbital make-up of the electronic states", "method": {"name": "r²SCAN+rVV10, with Löwdin's projections of the states", "program": "our DFT code", "known_error": "In our tests on 61 crystals, our DFT code and VASP agreed within 0.05 eV on a centre and 1 point on a share nine times in ten, but another choice of orbitals often changes a share by 10 to 60% of itself, and typically moves a centre by 0.1 eV, or by 0.3 for an early metal's d and 0.7 for a metal's p."}, "notes": ["Our DFT code projects the states on free atoms' orbitals, made orthogonal by Löwdin's method, and our own script averages over energy, so counts and shares are approximate.", "A shell's centre is the mean energy of the middle 80% of its filled states, over all its element's atoms, and its marks are the means around their 10% and 90% points. Its count includes its share of the bonds, so a formally empty shell has one too.", "Energies are from the Fermi level, and states are counted down to −12 eV, or −17 for Sb 5s and Sb 5p. A shell may have gaps between its marks, so its centre is a mean and needn't be a level. Weight in a distant band can pull a mark far out, and the centre too.", "Densities of states are of both spins, and are converged to about 5%, except beside narrow peaks and in dips. Those at the Fermi level are averaged over about 0.1 eV, so beside a steep edge they take in its tail.", "The rest of the states lies in shells that aren't named, such as most elements' outer s, or in no orbital, as between the atoms. Most metals' empty p shells aren't projected on, so their neighbours' counts and shares take in part of that weight.", "The empty d shell of Sr is projected on for the shares, and not for the counts.", "The d shell of Sr is wide enough to take in part of the neighbours' states, so its weight at the Fermi level can be too high.", "These states are calculated without spin–orbit coupling, which would split Sb 5p."], "values": {"filled_shells": {"Pd 4d": {"electrons_per_atom": 9.4, "centre_eV": -3.54, "lower_mark_eV": -4.9, "upper_mark_eV": -1.9}, "Sb 5s": {"electrons_per_atom": 1.7, "centre_eV": -9.56, "lower_mark_eV": -11.4, "upper_mark_eV": -3.6}, "Sb 5p": {"electrons_per_atom": 3.8, "centre_eV": -3.18, "lower_mark_eV": -6.0, "upper_mark_eV": -0.8}}, "states_at_the_fermi_level_per_eV_per_atom": 0.36, "mean_states_per_eV_per_atom_in_ranges_from_the_fermi_level": {"−1.5 to 0 eV": 0.47, "−0.3 to 0 eV": 0.35, "0 to 0.3 eV": 0.35, "0 to 1.5 eV": 0.34}, "shares_at_the_fermi_level_percent": {"Sb 5p": 55, "Pd 4d": 19, "Sr 4d": 14, "Sb 5s": 7, "the rest": 6}, "states_at_the_fermi_level_per_eV_per_atom_of_its_element": {"Sr 4d": 0.2, "Pd 4d": 0.27, "Sb 5s": 0.047, "Sb 5p": 0.39}}, "structure": {"cell": {"a": 4.649, "b": 18.367, "c": 4.981}, "sites": [["Sr", "4c", 0, 0.1063, 0.25], ["Pd", "4c", 0, 0.3179, 0.25], ["Sb", "4c", 0, 0.4608, 0.25], ["Sb", "4c", 0, 0.7456, 0.25]], "relaxed_in": "r²SCAN+rVV10", "starting_structure": "a calculated one from the Alexandria database"}, "ground_state": {"method": "r²SCAN+rVV10", "program": "our DFT code", "energy_above_hull_meV_per_atom": 18, "magnetic_order": "none"}, "notes_on_the_results": {"notes": ["Within 1.5 eV of the Fermi level the density of states, per eV and atom and averaged over about 0.1 eV, is highest (0.69) at −1.35 eV. Within 1.5 eV of the Fermi level it is lowest (0.29) at +1.05 eV."]}, "run_times": {"this_property": ["Our DFT code, r²SCAN+rVV10 single point with density of states, 2 runs (8 atoms, 448 k-points, 2,925-point k-mesh for the density of states): 39 to 46 s each on 16 vCPUs (AMD EPYC).", "Of these, the runs added for the analysis of the shells (methods run: r²SCAN+rVV10) used 10 vCPU-minutes.", "Of these, the runs added for the analysis of the Fermi level (methods run: r²SCAN+rVV10) used 12 vCPU-minutes.", "A calculation may also rest on runs that weren't added for it."]}}